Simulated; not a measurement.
{"formula": "CaB6", "space_group": "Pm-3m", "property": "the elastic constants, and the bulk, shear and Young's moduli", "method": {"name": "small strains, starting from the crystal as relaxed in MS2", "program": "VASP 6.6.1", "run_in": "MS2", "as_run": ["VASP strained the relaxed crystal, in MS2."], "in_general": "The cell is strained slightly along each independent direction, its atoms are relaxed, and the elastic constants are read from the stresses, in the ground state's own method and magnetic order. The moduli are Hill's means for a dense polycrystal at 0 K. They say how a perfect crystal gives at first, and nothing of when it yields or breaks. Our DFT code, VASP or ABINIT gives the forces and stresses, and our own scripts fit the constants to them. Outside our DFT code they also relax the atoms, and they correct VASP's stress for its cutoff."}, "notes": ["VASP strained the relaxed crystal, in MS2."], "caution": "Some of these results are doubtful; see the notes after them.", "values": {"bulk_modulus_in_GPa": 158, "shear_modulus_in_GPa": 91, "Young's_modulus_in_GPa": 229}, "structure": {"cell": {"a": 4.129}, "sites": [["Ca", "1a", 0, 0, 0], ["B", "6f", 0.2018, 0.5, 0.5]], "relaxed_in": "MS2", "starting_structure": "a measured one from the Crystallography Open Database"}, "notes_on_the_results": {"notes": ["Elastic constants in GPa (atoms relaxed under strains of about 2%): C₁₁ = 465, C₁₂ = 4.5, C₄₄ = 43.0.", "A polycrystal, by Hill's mean: bulk modulus 158 GPa, shear modulus 90.8 GPa, Young's modulus 229 GPa, Poisson's ratio 0.26. The crystal is so anisotropic that the mean is only a rough guide, since Reuss's and Voigt's bounds put the shear modulus between 63.7 and 118 GPa."]}, "run_times": {"this_calculation": ["The learned potential PET-OMat, finite-difference Hessian to precondition DFT's relaxation, 2 runs (7 atoms): 8 s each on 4 vCPUs (AMD EPYC).", "VASP, MS2 relaxation in a fixed cell for the elastic constants, 2 runs (7 atoms, 16×16×16 k-mesh, 3 steps): 4.5 to 5.3 min each on 16 vCPUs (AMD EPYC).", "Together these used 2.6 vCPU-hours."]}}